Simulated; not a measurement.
{"property": "core-level binding energies and their shifts (XPS)", "surface": "fluorinated monoclinic HfO₂(-111), with 18.3 F per nm²", "species": "AlMe3 (trimethylaluminium), after a reaction on the surface. It is split into CH3Al (bonded to the surface's F) and C2H6 (with no bond to the surface). Within the adsorbate 2 Al–C bonds opened and 1 C–C bond formed. Within the slab 2 Hf–F bonds opened.", "series": ["Core levels of the products of the adsorption of the methylaluminium chlorides on fluorinated monoclinic HfO₂(-111), with 18.3 F per nm², changing the number of Cl", "Core levels of the products of the adsorption of compounds of Al on fluorinated monoclinic HfO₂(-111), with 18.3 F per nm², changing the ligands", "Core levels of the products of the adsorption of the compounds MMe3 on fluorinated monoclinic HfO₂(-111), with 18.3 F per nm², changing the central atom M", "Core levels of the products of the adsorption of AlMe3 on fluorinated crystalline oxides, changing the oxide", "Core levels of the products of the adsorption of AlMe3 on monoclinic HfO₂(-111), changing how the surface is ended"], "slab": "The slab was cut from the bulk crystal, with 3 trilayers, of which the lowest is held. Some of the top layer's O were each exchanged for two F, at places that were sought with the learned potential PET-MAD and ranked in r²SCAN+rVV10. That layer is an oxyfluoride, with about a quarter of the F below the surface. Its back has the same ending, which is held too. Here its cell has 48 F, 36 Hf, 48 O, Al, 3 C and 9 H in all, on 1.31 nm², which makes 0.76 of the added species per nm². The clean face is metastable, as a rearranged form of a slab of 132 atoms lies about 2.0 eV lower in r²SCAN+rVV10.", "definition": "A binding energy is the energy that takes one electron out of that atom's core shell, with the other electrons relaxed and the nuclei held, as in the main line of an X-ray photoelectron spectrum (XPS). It counts from the clean face's vacuum level, with the substrate's own lines held where they are on the clean face, as spectra are aligned in practice. A measured spectrum counts from the sample's Fermi level, and so lies several eV lower, so it's the distances between the lines here, the substrate's included, that compare with one. A shift is this line less the other, so that a positive one is a higher binding energy. Its initial-state part is the change in the depth of the shell's Kohn–Sham level without a hole, and its final-state part is the rest, which is negative where the hole is better screened. Satellites, multiplets and vibrations are left out.", "method": "Plane-wave PAW DFT in VASP 6.6.1, in r²SCAN, HSE06 and PBEsol, all on that one structure, with a cutoff of 450 eV, real-space projectors, Gaussian smearing of 0.05 eV, the Γ point, and the Coulomb kernel cut off across the vacuum. The PAW files are F, Hf_sv_GW, O, Al_GW, C and H. Each energy is the difference of two self-consistent total energies, with and without the hole (ΔSCF). The hole is spherical and has no spin, and the rest of the core is frozen. The runs have no spin. The electron leaves the slab. Our own classical correction turns the thin slab, with a hole in every cell, into a thick solid with one hole. It treats the hole as a charge in a layered dielectric (after Komsa and Pasquarello, Phys. Rev. Lett. 110, 095505, 2013), whose permittivity is the slab's own answer to a field in r²SCAN. With a hole the bands' fillings are held, with few or no empty bands, so VASP's warnings of too few bands and of their order are expected. The energy is minimised until a step gains under 3 meV, or for at most 16 steps (twice, if those still gain over 30), in PBEsol from the ground state's orbitals, and then in each other functional from the last one's. That aims at the state which grows out of the ground state, though where the hole pulls an empty level down, electrons can drift into it. Charges are Bader's, from critic2, and count the hole's own. They're only a rough guide to a shift, since a hole makes its atom's basin swell, and the border between two atoms of one element moves easily. So a species' gain of Bader electrons overstates what the hole draws from the slab, most of all where its atom is bonded to the surface. A bond here is a distance within about 0.4 Å of the sum of two covalent radii. For H that is 0.3 Å, so a line's fragment may be named without an H that bridges to the surface.", "scale": "The calculation gives only differences, so each functional is made to match one measured line of each element, which no shift depends on: Al 2p3/2 at 72.7 eV from the Fermi level in aluminium (as given by Preobrajenski et al., 2021), with HSE06 made to match r²SCAN on AlCl3 gas instead; C 1s at 290.84 eV in CH4 gas (as given by Wang and Chong, 2025); F 1s at 694.31 eV in HF gas (as given by Beach, 1985); Hf 4f7/2 at 14.2 eV from the Fermi level in hafnium (as given by the X-Ray Data Booklet), with HSE06 made to match r²SCAN on HfCl4 gas instead; O 1s at 539.9 eV in H2O gas (as given by Ozaki et al., 2016). ", "known_errors": "Our lab check was on OH, water and small molecules on oxides, half of them on TiO₂. r²SCAN missed 14 measured shifts between two lines of one element in one sample by 0.30 eV on average, or 11% of their mean size (HSE06 by 0.31 eV and PBEsol by 0.29 eV), and by 1.1 at most, and had the right sign in 14 of the 14 of 0.2 eV or more. It missed 4 distances between lines of unlike elements by 0.34 eV on average, or 0.16% (HSE06 by 0.26 eV and PBEsol by 0.53 eV), and by 0.5 at most. That met our own marks. It had no case like this one, with such a species on this sort of substrate, so these values' errors may be larger. A transition metal's own line in a compound is less sure: r²SCAN missed 6 measured shifts of Ti, Cr, Fe and Co between gases by 0.45 eV on average, or 18% (HSE06 by 0.30 eV). The scale of Al and Hf is set in a metallic crystal, and carries over to other materials less well. On such scales r²SCAN's binding energies of gases were off from measurements by -0.1 to +0.1 eV for Sn, -1.2 to -0.3 eV for Ti, -1.1 to -0.3 eV for Cr, +0.3 to +0.4 eV for Fe and +0.2 to +0.9 eV for Co (at most 0.3%), and no other element was tested. A distance between such a line and another element's has that error too, and shifts between like compounds should be surer. On the molecules by which we chose the PAW files, r²SCAN's shifts differed on average from those of all-electron PySCF, whose whole core relaxes, by 0.15 eV for Al (6%; 6 molecules; 0.09 eV in the final-state part alone), 0.05 eV for C (1%; 10 molecules; 0.03 eV in the final-state part alone), 0.03 eV for F (3%; 8 molecules; 0.01 eV in the final-state part alone), 0.04 eV for Hf (2%; 3 molecules; 0.25 eV in the final-state part alone) and 0.03 eV for O (2%; 8 molecules; 0.05 eV in the final-state part alone). In tests on a few insulators and semiconductors, a line moved by 0.03 eV on average and 0.16 at most with the holes twice as far apart, at the same coverage (21 holes, in PBEsol); by 0.03 eV on average and 0.10 at most with a thicker slab (9 holes, in PBEsol); by 0.01 eV on average and 0.08 at most with a finer k-mesh (15 holes, in PBEsol); by 0.03 eV on average and 0.13 at most with a cutoff of 600 eV and exact projectors (9 holes, in r²SCAN). Between our thin slabs of one compound, the distance of the substrate's own lines from each other varies by up to about 0.4 eV (0.7 in SrTiO₃). No shift of a surface species from a free molecule was checked against measurements, and such a one also has the error of the face's vacuum level. The lines are for this coverage, and include the field of the species in the other cells. In three PBEsol tests outside metals, a quarter of the coverage moved a line by 0.14 to 0.37 eV, or 14 to 27% of the species' change to the vacuum level. A line also depends on its structure: bonds 0.02 Å shorter moved one molecule's Hf 4f by 0.22 eV.", "substrate": {"about": "Its own lines are of a hole on one atom near the clean slab's middle, which is only 5 Å under its outermost atoms, moved by their initial-state shifts to the mean of that element's atoms there.", "binding_energy_eV": {"Hf 4f7/2": {"r²SCAN": 23.8, "HSE06": 23.9, "PBEsol": 23.3}, "O 1s": {"r²SCAN": 537.84, "HSE06": 537.95, "PBEsol": 537.83}}, "standard_deviation_of_those_atoms'_levels_in_r²SCAN_eV": {"Hf": 0.08, "O": 0.21}, "electronic_permittivity_in_the_slab's_middle_in_r²SCAN": 4.7, "change_of_the_vacuum_level_from_the_clean_face's_in_r²SCAN_eV": -1.04}, "lines": [{"line": "Al 2p3/2", "atom": "Al1", "which_is": "Al in CH3Al, bonded to C, and to 3 F of the surface", "atoms_like_it_with_itself": 1, "bond_lengths_ang": {"C": [1.91], "surface F": [1.72, 1.75, 1.77]}, "height_over_the_clean_face's_outermost_heavy_atom_ang": 0.6, "binding_energy_eV": {"r²SCAN": 82.49, "HSE06": 82.57, "PBEsol": 82.22}, "shifts": [{"from": "free AlMe3's Al bonded to 3 C", "eV": {"r²SCAN": 3.15, "HSE06": 3.26, "PBEsol": 2.9}, "initial-state_part_in_r²SCAN_eV": 3.81, "final-state_part_in_r²SCAN_eV": -0.66}], "in_r²SCAN": {"bader_charge_without_and_with_the_hole_e": [2.43, 2.78], "species'_gain_of_bader_electrons_with_the_hole": 0.27, "correction_for_the_hole's_images_already_included_eV": 2.75}}, {"line": "C 1s", "atom": "C2", "which_is": "C in CH3Al, bonded to 3 H and Al", "atoms_like_it_with_itself": 1, "bond_lengths_ang": {"H": [1.09, 1.09, 1.09], "Al": [1.91]}, "height_over_the_clean_face's_outermost_heavy_atom_ang": 2.5, "binding_energy_eV": {"r²SCAN": 290.85, "HSE06": 290.96, "PBEsol": 290.89}, "shifts": [{"from": "free AlMe3's C bonded to 3 H and Al", "eV": {"r²SCAN": 1.39, "HSE06": 1.48, "PBEsol": 1.35}, "initial-state_part_in_r²SCAN_eV": 2.09, "final-state_part_in_r²SCAN_eV": -0.7}], "in_r²SCAN": {"bader_charge_without_and_with_the_hole_e": [-0.78, -1.4], "species'_gain_of_bader_electrons_with_the_hole": 0.11, "correction_for_the_hole's_images_already_included_eV": 3.01}}, {"line": "C 1s", "atom": "C3", "which_is": "C in C2H6 (which has no bond to the surface), bonded to 3 H and C", "atoms_like_it_with_itself": 2, "bond_lengths_ang": {"H": [1.09, 1.09, 1.09], "C": [1.52]}, "height_over_the_clean_face's_outermost_heavy_atom_ang": 1.8, "binding_energy_eV": {"r²SCAN": 290.76, "HSE06": 290.8, "PBEsol": 290.69}, "shifts": [{"from": "free AlMe3's C bonded to 3 H and Al", "eV": {"r²SCAN": 1.31, "HSE06": 1.32, "PBEsol": 1.15}, "initial-state_part_in_r²SCAN_eV": 1.87, "final-state_part_in_r²SCAN_eV": -0.56}], "in_r²SCAN": {"bader_charge_without_and_with_the_hole_e": [0.03, -1.09], "species'_gain_of_bader_electrons_with_the_hole": 0.05, "range_of_the_like_atoms'_initial-state_shifts_from_this_one_eV": [0.0, 0.24], "correction_for_the_hole's_images_already_included_eV": 2.91}}, {"line": "F 1s", "atom": "F4", "which_is": "surface F bonded to Hf, and to Al of the species", "atoms_like_it_with_itself": 1, "bond_lengths_ang": {"Hf": [2.23], "species Al": [1.72]}, "height_over_the_clean_face's_outermost_heavy_atom_ang": -0.4, "doubt": "Its energy was slow to settle, probably as electrons drifted into a level that the hole pulls down. So every functional's value may include some or all of that transfer, and a measured line may be split, or lie higher. ", "binding_energy_eV": {"r²SCAN": 693.31, "HSE06": 693.28, "PBEsol": 693.14}, "in_r²SCAN": {"bader_charge_without_and_with_the_hole_e": [-0.84, -0.04], "correction_for_the_hole's_images_already_included_eV": 2.56}}, {"line": "F 1s", "atom": "F5", "which_is": "surface F bonded to Hf, and to Al of the species", "atoms_like_it_with_itself": 2, "bond_lengths_ang": {"Hf": [2.16], "species Al": [1.75]}, "height_over_the_clean_face's_outermost_heavy_atom_ang": 0.1, "binding_energy_eV": {"r²SCAN": 693.94, "HSE06": 693.96, "PBEsol": 693.73}, "in_r²SCAN": {"bader_charge_without_and_with_the_hole_e": [-0.81, -0.02], "range_of_the_like_atoms'_initial-state_shifts_from_this_one_eV": [0.0, 0.23], "correction_for_the_hole's_images_already_included_eV": 2.6}}, {"line": "Hf 4f7/2", "atom": "Hf6", "which_is": "surface Hf bonded to 4 O and 4 F", "atoms_like_it_with_itself": 1, "bond_lengths_ang": {"O": [2.08, 2.13, 2.14, 2.21], "F": [2.18, 2.23, 2.31, 2.37]}, "height_over_the_clean_face's_outermost_heavy_atom_ang": -2.4, "doubt": "Its energy was slow to settle, probably as electrons drifted into a level that the hole pulls down. So every functional's value may include some or all of that transfer, and a measured line may be split, or lie higher. ", "binding_energy_eV": {"r²SCAN": 22.93, "HSE06": 22.88, "PBEsol": 22.66}, "shifts": [{"from": "the substrate's own line", "eV": {"r²SCAN": -0.87, "HSE06": -1.01, "PBEsol": -0.64}, "initial-state_part_in_r²SCAN_eV": -0.15, "final-state_part_in_r²SCAN_eV": -0.72}], "in_r²SCAN": {"bader_charge_without_and_with_the_hole_e": [2.27, 2.22], "correction_for_the_hole's_images_already_included_eV": 2.25}}, {"line": "Hf 4f7/2", "atom": "Hf7", "which_is": "surface Hf bonded to 4 F and 4 O", "atoms_like_it_with_itself": 1, "bond_lengths_ang": {"F": [1.91, 2.09, 2.17, 2.26], "O": [2.11, 2.18, 2.28, 2.29]}, "height_over_the_clean_face's_outermost_heavy_atom_ang": -2.2, "doubt": "Its energy was slow to settle, probably as electrons drifted into a level that the hole pulls down. So every functional's value may include some or all of that transfer, and a measured line may be split, or lie higher. ", "binding_energy_eV": {"r²SCAN": 24.87, "HSE06": 24.86, "PBEsol": 24.33}, "shifts": [{"from": "the substrate's own line", "eV": {"r²SCAN": 1.07, "HSE06": 0.96, "PBEsol": 1.03}, "initial-state_part_in_r²SCAN_eV": 0.81, "final-state_part_in_r²SCAN_eV": 0.26}], "in_r²SCAN": {"bader_charge_without_and_with_the_hole_e": [2.74, 2.9], "correction_for_the_hole's_images_already_included_eV": 2.28}}, {"line": "F 1s", "atom": "F8", "which_is": "surface F bonded to Hf", "atoms_like_it_with_itself": 1, "bond_lengths_ang": {"Hf": [1.92]}, "height_over_the_clean_face's_outermost_heavy_atom_ang": -0.5, "binding_energy_eV": {"r²SCAN": 691.26, "HSE06": 691.27, "PBEsol": 691.13}, "in_r²SCAN": {"bader_charge_without_and_with_the_hole_e": [-0.69, 0.04], "correction_for_the_hole's_images_already_included_eV": 2.41}}], "agreement_of_the_functionals": {"shifts_whose_sign_they_agree_on": 5, "shifts_whose_sign_they_disagree_on": 0, "their_mean_span": "0.23 eV, or 15% of the shifts' mean size"}, "clean_face's_top_atoms'_binding_energies_in_r²SCAN_eV": ["F bonded to Hf, 0.0 Å deep: 690.96", "Hf bonded to 5 F and 3 O, 1.8 Å deep: 24.59", "F bonded to 2 Hf, 0.9 Å deep: 692.22", "F bonded to 3 Hf, 1.4 Å deep: 693.89", "Hf bonded to 5 F and 4 O, 2.1 Å deep: 25.17", "Hf bonded to 3 O and 4 F, 2.2 Å deep: 24.73", "Hf bonded to 3 F and 4 O, 2.7 Å deep: 24.60"], "structure": {"about": "In Å, with z along the outward normal. The atoms with lines are numbered, and the rest of the species and the slab's nearest atoms follow.", "cell_ang": [[11.87, 0.0, 0.0], [-4.945, 11.033, 0.0], [0.0, 0.0, 24.0]], "atoms": ["Al1 0.00 0.00 0.00", "C2 0.24 0.24 1.88", "C3 4.22 -0.87 1.16", "F4 1.33 -0.44 -1.00", "F5 -1.17 -1.18 -0.55", "Hf6 1.99 0.21 -3.03", "Hf7 1.11 -7.03 -2.85", "F8 -1.20 -5.82 -1.16", "H 3.56 -0.01 1.11", "H 5.07 -0.67 0.50", "H 4.61 -0.94 2.18", "C 3.51 -2.16 0.77", "H 2.70 -2.41 1.46", "H 4.19 -3.01 0.73", "H 3.04 -2.06 -0.22", "H 0.69 -0.64 2.34", "H 0.91 1.09 2.07", "H -0.70 0.44 2.38", "F -0.61 1.37 -0.92", "F 0.88 -7.98 -1.22", "Hf -2.13 -5.71 -2.83", "O 2.02 -1.86 -3.18", "F 1.41 -5.35 -1.66", "O 3.14 -7.50 -2.46", "O 3.86 -0.15 -2.07", "O 1.38 0.23 -5.08", "Hf -1.65 -2.00 -2.50", "F -0.95 -7.68 -2.96", "O 1.51 -9.04 -3.61", "F 2.40 1.83 -1.63", "O 3.10 1.93 -3.87", "F -0.17 -5.29 -3.49", "O 2.41 -5.43 -3.81", "O 0.75 -7.11 -5.11", "F 0.57 2.02 -3.26", "F -0.32 -0.30 -2.91", "F -0.03 -3.10 -1.65", "F 3.20 -3.68 -2.13", "F -2.64 0.19 -2.07", "F -3.25 -7.27 -2.10", "F -3.61 -1.99 -1.47", "F -6.17 -2.44 -1.54"]}, "run_times": ["the ground state of a slab in VASP, in PBEsol and then r²SCAN and then HSE06, with its answer to a field (145 atoms): 4,437 s on 16 vCPUs (AMD EPYC).", "a core hole of a slab in VASP, in PBEsol and then r²SCAN and then HSE06, 8 runs (145 atoms): 2,396 to 3,442 s each on 16 vCPUs (AMD EPYC, Intel Xeon)."]}